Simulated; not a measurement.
{"material": "amorphous SiTiO₄ on 3C-SiC", "family": "amorphous insulators on silicon, germanium and other cubic channels", "design": {"channel": "3C-SiC", "host": "Si", "guest": "Ti", "share": 0.5, "nitrogen": 0}, "what": "one cell of amorphous SiTiO₄", "formula": "Ti18O72Si18", "method": "Quenched from the melt with the learned potential PET-MAD, which also gave the vibrations, and relaxed with its cell in r²SCAN (our DFT code). The gap with vibrations is from one snapshot, so its difference from the gap at rest is noisy. A gap is at Γ. It passes over one filled level for every 20 anions, and up to as many empty ones that are spread over fewer than ten atoms. The optical permittivity is from r²SCAN in VASP.", "check_against_measurements": {"summary": "This method failed its check, against internal photoemission from one group on 12 channels and photoemission from seven groups on silicon. Between channels, a change in the insulator's conduction edge over the channel's valence edge was 0.68 eV off (root mean square), where 0.5 was allowed and predicting no change gives 0.70. A change of insulator was 0.69 eV off for electrons, against 0.64, and 0.87 for holes, against 0.92. Without silica, both were about twice as far off as predicting no change. Against internal photoemission, the conduction edges of insulators other than silica lay 0.5 eV too low on silicon, on average, and 0.5 eV too high on germanium. Barriers for holes were 0.7 eV too high on average, and Al₂O₃'s and HfO₂'s on silicon 0.9 to 2.3 eV too high. Nine of the alloy channels weren't compared, SiGe among them. The channel's gap, which the barrier for electrons subtracts, is unchecked, as are the density, the permittivity and the bonds.", "properties": {}}, "caveats": ["By our own rule, a cell is partly crystallised if its cations' strongest Bragg peak is over half a perfect crystal's. Glassy ones have 0.15 to 0.4 of it, and some lie between.", "The hybrid's gaps of these glasses can miss those of real films by about 2 eV either way. Silica's is 9.9 eV against a measured 8.9 (Afanas'ev and Stesmans, 2000)."], "quench_ps": 13.8, "partly_crystallised": false, "density_g_cm3": 2.595, "optical_permittivity_zz": 2.898, "gap_ev": {"r2scan": 3.753, "hse06": 5.182, "dielectric_dependent_pbe0": 6.914, "dielectric_dependent_pbe0_with_vibrations": 6.454}, "cations": {"Si": {"anions_around": 4.0, "median_bond_angstrom": 1.622}, "Ti": {"anions_around": 4.667, "median_bond_angstrom": 1.836}}, "largest_force_left_ev_angstrom": 0.051, "structure_from_learned_potential": {"lattice_angstrom": [[11.811, 0.0, 0.0], [0.0, 11.811, 0.0], [0.0, 0.0, 11.811]], "sites_fractional": [["O", 0.9474, 0.4137, 0.5122], ["Si", 0.9776, 0.7651, 0.1267], ["O", 0.1089, 0.6678, 0.6224], ["O", 0.0647, 0.3086, 0.8807], ["Ti", 0.363, 0.722, 0.0886], ["Si", 0.2137, 0.2262, 0.6729], ["O", 0.6956, 0.3754, 0.0905], ["O", 0.8582, 0.9461, 0.3788], ["Si", 0.0261, 0.1142, 0.0742], ["O", 0.519, 0.7457, 0.0539], ["O", 0.5335, 0.6574, 0.4115], ["O", 0.6394, 0.7965, 0.2594], ["Ti", 0.5922, 0.3921, 0.633], ["O", 0.8558, 0.83, 0.1395], ["O", 0.6657, 0.846, 0.5367], ["O", 0.0436, 0.815, 0.2382], ["Si", 0.6419, 0.6769, 0.3276], ["Si", 0.7545, 0.7377, 0.5344], ["O", 0.5236, 0.9781, 0.3695], ["O", 0.8343, 0.2136, 0.5685], ["O", 0.8397, 0.3252, 0.8675], ["O", 0.2508, 0.3379, 0.7488], ["O", 0.8299, 0.2995, 0.3619], ["O", 0.4813, 0.885, 0.8366], ["O", 0.4739, 0.4615, 0.0557], ["Si", 0.3294, 0.1651, 0.4422], ["Ti", 0.0302, 0.6121, 0.7429], ["O", 0.7301, 0.0833, 0.7102], ["O", 0.1559, 0.4751, 0.5166], ["O", 0.53, 0.0374, 0.6262], ["O", 0.4809, 0.4884, 0.5831], ["O", 0.1877, 0.8702, 0.8424], ["O", 0.5404, 0.9752, 0.0361], ["Ti", 0.1732, 0.7524, 0.9388], ["Ti", 0.5965, 0.0978, 0.3024], ["Ti", 0.5919, 0.4598, 0.1582], ["O", 0.2354, 0.8242, 0.3447], ["O", 0.0536, 0.8848, 0.4534], ["O", 0.6768, 0.3607, 0.5094], ["O", 0.8778, 0.7953, 0.5495], ["Ti", 0.2094, 0.0204, 0.8767], ["O", 0.9367, 0.1545, 0.7609], ["Si", 0.4836, 0.9987, 0.9145], ["O", 0.6506, 0.5817, 0.2287], ["O", 0.4595, 0.2, 0.4088], ["O", 0.5678, 0.2484, 0.6862], ["O", 0.5236, 0.3943, 0.2802], ["O", 0.3152, 0.5835, 0.1363], ["Ti", 0.8049, 0.4178, 0.9877], ["Si", 0.9392, 0.3784, 0.3786], ["O", 0.6132, 0.6813, 0.8411], ["Ti", 0.5431, 0.9289, 0.5208], ["Ti", 0.1654, 0.4179, 0.8501], ["Si", 0.3387, 0.4597, 0.0798], ["O", 0.0327, 0.7829, 0.0024], ["O", 0.3017, 0.1932, 0.5725], ["Ti", 0.447, 0.6329, 0.5421], ["Ti", 0.1579, 0.31, 0.2368], ["O", 0.5092, 0.1755, 0.1989], ["Si", 0.7537, 0.2569, 0.4667], ["O", 0.4442, 0.6999, 0.6838], ["O", 0.8898, 0.6432, 0.7696], ["Ti", 0.8399, 0.9573, 0.2265], ["Ti", 0.4268, 0.2806, 0.2714], ["O", 0.9349, 0.169, 0.9879], ["O", 0.234, 0.7997, 0.0727], ["O", 0.4142, 0.8464, 0.2105], ["Ti", 0.5556, 0.8603, 0.1438], ["Si", 0.9253, 0.9119, 0.4951], ["O", 0.0495, 0.4573, 0.7109], ["O", 0.3155, 0.3541, 0.1696], ["Si", 0.1031, 0.7967, 0.3594], ["O", 0.2715, 0.2492, 0.346], ["O", 0.1131, 0.0439, 0.9935], ["O", 0.6721, 0.4625, 0.7396], ["Ti", 0.7296, 0.6002, 0.7831], ["Si", 0.5961, 0.1184, 0.7174], ["O", 0.3429, 0.6959, 0.9272], ["Si", 0.9877, 0.5006, 0.1739], ["Si", 0.9437, 0.2381, 0.87], ["Si", 0.063, 0.3997, 0.5839], ["O", 0.301, 0.6337, 0.4985], ["O", 0.9268, 0.4853, 0.2962], ["O", 0.1275, 0.5999, 0.8658], ["O", 0.0515, 0.3063, 0.3471], ["Si", 0.1674, 0.6129, 0.5102], ["O", 0.1943, 0.1183, 0.7551], ["O", 0.0986, 0.6661, 0.403], ["Ti", 0.4714, 0.7334, 0.8301], ["O", 0.7524, 0.6793, 0.4097], ["O", 0.4189, 0.8421, 0.4966], ["O", 0.5514, 0.0947, 0.8442], ["O", 0.9511, 0.0457, 0.1667], ["Si", 0.8541, 0.1132, 0.6586], ["O", 0.9149, 0.0092, 0.5918], ["O", 0.3509, 0.0377, 0.9281], ["O", 0.6951, 0.0161, 0.2118], ["O", 0.9744, 0.6308, 0.143], ["O", 0.6836, 0.1513, 0.4145], ["O", 0.7705, 0.5492, 0.9331], ["O", 0.7166, 0.6538, 0.6317], ["Ti", 0.363, 0.8991, 0.3609], ["O", 0.1004, 0.27, 0.6051], ["O", 0.1157, 0.4506, 0.186], ["O", 0.1048, 0.2063, 0.1406], ["O", 0.9305, 0.4267, 0.0748], ["O", 0.2616, 0.4337, 0.9686], ["O", 0.3044, 0.0361, 0.406]]}, "structure_after_r2scan": {"lattice_angstrom": [[12.345, 0.298, -0.094], [0.298, 11.749, -0.277], [-0.094, -0.277, 11.129]], "sites_fractional": [["O", 0.9306, 0.375, 0.5149], ["Si", 0.9981, 0.7653, 0.1338], ["O", 0.0918, 0.6504, 0.6202], ["O", 0.0655, 0.3186, 0.8893], ["Ti", 0.3587, 0.7172, 0.0829], ["Si", 0.2085, 0.2115, 0.6728], ["O", 0.6981, 0.3723, 0.094], ["O", 0.8743, 0.9728, 0.3778], ["Si", 0.0552, 0.1216, 0.074], ["O", 0.4967, 0.761, 0.0338], ["O", 0.4929, 0.6643, 0.4148], ["O", 0.6163, 0.7641, 0.2523], ["Ti", 0.615, 0.3975, 0.636], ["O", 0.891, 0.8527, 0.1387], ["O", 0.6644, 0.8924, 0.4992], ["O", 0.0805, 0.8146, 0.2387], ["Si", 0.607, 0.6582, 0.342], ["Si", 0.7309, 0.7735, 0.5372], ["O", 0.5492, 0.9846, 0.2837], ["O", 0.8109, 0.1786, 0.5548], ["O", 0.8447, 0.3327, 0.8752], ["O", 0.2443, 0.3295, 0.7431], ["O", 0.8163, 0.2727, 0.3449], ["O", 0.5146, 0.8816, 0.8416], ["O", 0.472, 0.4398, 0.0718], ["Si", 0.3149, 0.1532, 0.4351], ["Ti", 0.0203, 0.5995, 0.7454], ["O", 0.7477, 0.0955, 0.752], ["O", 0.1246, 0.4527, 0.495], ["O", 0.574, 0.0894, 0.6126], ["O", 0.4939, 0.4849, 0.6046], ["O", 0.1964, 0.8602, 0.8267], ["O", 0.5492, 0.993, 0.0589], ["Ti", 0.1829, 0.7441, 0.9252], ["Ti", 0.6149, 0.0967, 0.2087], ["Ti", 0.5808, 0.4138, 0.1806], ["O", 0.2425, 0.8118, 0.4053], ["O", 0.0466, 0.8684, 0.4701], ["O", 0.6587, 0.3305, 0.4944], ["O", 0.8579, 0.7955, 0.5182], ["Ti", 0.2263, 0.0071, 0.8756], ["O", 0.945, 0.1731, 0.7497], ["Si", 0.4976, 0.0002, 0.9196], ["O", 0.6238, 0.546, 0.2533], ["O", 0.4421, 0.1683, 0.4054], ["O", 0.6074, 0.2796, 0.7369], ["O", 0.4865, 0.4067, 0.33], ["O", 0.3192, 0.5841, 0.1435], ["Ti", 0.7972, 0.433, 0.9952], ["Si", 0.9197, 0.3512, 0.3698], ["O", 0.5847, 0.6411, 0.8315], ["Ti", 0.5709, 0.0095, 0.4698], ["Ti", 0.1666, 0.4164, 0.8547], ["Si", 0.3411, 0.4537, 0.0912], ["O", 0.0477, 0.7582, 0.0001], ["O", 0.2974, 0.1596, 0.5775], ["Ti", 0.4264, 0.6137, 0.5504], ["Ti", 0.1547, 0.3185, 0.2488], ["O", 0.5378, 0.2358, 0.1904], ["Si", 0.7376, 0.2254, 0.4458], ["O", 0.4243, 0.7128, 0.6768], ["O", 0.887, 0.6452, 0.7718], ["Ti", 0.877, 0.99, 0.2172], ["Ti", 0.4186, 0.2883, 0.2929], ["O", 0.9579, 0.1696, 0.9884], ["O", 0.238, 0.8043, 0.0659], ["O", 0.3987, 0.8333, 0.2194], ["Ti", 0.5348, 0.8567, 0.1616], ["Si", 0.9217, 0.9085, 0.4959], ["O", 0.039, 0.4445, 0.7077], ["O", 0.3105, 0.3575, 0.185], ["Si", 0.1162, 0.7879, 0.3749], ["O", 0.2647, 0.2649, 0.3672], ["O", 0.1341, 0.0327, 0.9969], ["O", 0.7191, 0.4913, 0.6872], ["Ti", 0.7314, 0.6204, 0.778], ["Si", 0.6207, 0.1415, 0.7403], ["O", 0.3375, 0.6809, 0.9148], ["Si", 0.9777, 0.5084, 0.1913], ["Si", 0.9526, 0.2502, 0.8742], ["Si", 0.0496, 0.377, 0.5759], ["O", 0.285, 0.5862, 0.518], ["O", 0.9081, 0.4714, 0.3054], ["O", 0.1324, 0.5853, 0.8613], ["O", 0.0323, 0.2852, 0.3277], ["Si", 0.1555, 0.5863, 0.5067], ["O", 0.1911, 0.1116, 0.7643], ["O", 0.1079, 0.6522, 0.3915], ["Ti", 0.4716, 0.7337, 0.8357], ["O", 0.7027, 0.6696, 0.4416], ["O", 0.4438, 0.9321, 0.4797], ["O", 0.555, 0.101, 0.8542], ["O", 0.9968, 0.0623, 0.1816], ["Si", 0.8535, 0.1093, 0.6695], ["O", 0.911, 0.9916, 0.6159], ["O", 0.3658, 0.0252, 0.9276], ["O", 0.7509, 0.0618, 0.163], ["O", 0.9648, 0.6431, 0.1767], ["O", 0.6643, 0.127, 0.3811], ["O", 0.7582, 0.5637, 0.9347], ["O", 0.706, 0.7389, 0.6707], ["Ti", 0.3457, 0.9027, 0.3661], ["O", 0.1019, 0.2503, 0.5934], ["O", 0.1031, 0.4594, 0.2059], ["O", 0.135, 0.2189, 0.1257], ["O", 0.9257, 0.4467, 0.0734], ["O", 0.268, 0.4274, 0.9724], ["O", 0.2726, 0.0405, 0.3626]]}, "run_times": ["r²SCAN and HSE06 on the channel's crystal in our DFT code (8 atoms): 9 s on 16 vCPUs (AMD EPYC).", "melt, quench and vibrations of the glass with PET-MAD, 6 runs (108 atoms): 1,523 to 1,794 s each on 4 vCPUs (AMD EPYC).", "r²SCAN relaxation of the glass in our DFT code, 6 runs (108 atoms): 120 to 545 s each on 16 vCPUs (AMD EPYC, Intel Xeon).", "levels of the glass in our DFT code, once with HSE06 and twice with dielectric-dependent PBE0, 6 runs (108 atoms): 301 to 599 s each on 16 vCPUs (AMD EPYC, Intel Xeon).", "melt and quench of the insulator on the channel with PET-MAD, 10 runs (240 atoms): 1,081 to 1,509 s each on 16 vCPUs (AMD EPYC).", "r²SCAN relaxation of the stack in our DFT code, 10 runs (240 atoms): 93 to 221 s each on 16 vCPUs (AMD EPYC, Intel Xeon)."]}